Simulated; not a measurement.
{"formula": "C3BiH9", "space_group": "P-1", "property": "spin–orbit splittings at the band edges", "method": {"name": "r²SCAN with spin–orbit coupling", "program": "dft", "known_error": "In our tests on 11 semiconductors with no atom heavier than tellurium, r²SCAN's split-off energies were typically 5% under the measured ones (in Carrier and Wei, arXiv:cond-mat/0403409), while its gaps are usually too narrow, and its spin splittings have had only one test against measurement (Sakano et al., arXiv:1205.3005)."}, "notes": ["The bands, and so the gap, were made self-consistent with spin–orbit coupling, with no atom moved.", "The crystal has an inversion, which with time reversal keeps every level twofold, so no band's spins are split.", "Coordinates of k are in the reciprocal axes of the conventional cell.", "The remaining notes are on the crystal's structure and ground state.", "In a crystal of molecules, the gap in r²SCAN+rVV10 was typically 35 to 45% narrower than by G₀W₀ in our tests.", "With spin–orbit coupling a gap in r²SCAN+rVV10 is usually too narrow, so it needn't be nearer the real one than the gap without."], "structure": {"cell": {"a": 6.01, "b": 6.382, "c": 8.628, "alpha": 101.54, "beta": 96.89, "gamma": 120.5}, "sites": [["C", "2i", 0.0223, 0.3659, 0.1684], ["C", "2i", 0.164, 0.2414, 0.7131], ["C", "2i", 0.4381, 0.7762, 0.6228], ["Bi", "2i", 0.3739, 0.6608, 0.8536], ["H", "2i", -0.0303, 0.8005, 0.402], ["H", "2i", -0.0695, 0.6777, 0.7212], ["H", "2i", 0.0061, 0.2301, 0.0612], ["H", "2i", 0.1779, 0.56, 0.1759], ["H", "2i", 0.0494, 0.128, 0.7868], ["H", "2i", 0.3125, 0.1984, 0.6888], ["H", "2i", 0.2444, 0.6742, 0.5334], ["H", "2i", 0.5302, 0.9813, 0.6496], ["H", "2i", 0.4306, 0.275, 0.4255]], "relaxed_in": "r²SCAN+rVV10", "starting_structure": "a measured one from the Crystallography Open Database"}, "values": {"r²SCAN_gap_without_the_coupling_eV": 4.01, "r²SCAN_gap_with_the_coupling_eV": 3.86, "valence_top_at": "near k = (−0.42, 0.15, 0.08)", "conduction_bottom_at": "zone-boundary point k = (0.5, 0, −0.5)", "valence_spin_splitting_meV": 0, "valence_spin_splitting_coefficient_α_eV_Å": 0, "conduction_spin_splitting_meV": 0, "conduction_spin_splitting_coefficient_α_eV_Å": 0}, "ground_state": {"method": "r²SCAN+rVV10", "program": "dft", "energy_above_hull_meV_per_atom": 170, "magnetic_order": "none"}, "notes_on_the_results": {"notes": ["Without the coupling, neither edge is a threefold level that lies clear of the other bands, so no split-off energy is given.", "The remaining notes are on the crystal's structure and ground state.", "Its volume ends 8% smaller than in the measured structure from which it began. The calculation leaves out thermal and zero-point expansion."]}, "run_times": {"this_property": ["r²SCAN single point (26 atoms, 40 k-points): 13 s on 4 vCPUs (AMD EPYC).", "r²SCAN single point (26 atoms, 144 k-points): 9 s on 16 vCPUs (AMD EPYC).", "r²SCAN single point with band energies, 3 runs (26 atoms, 40 k-points): from 6 s (bands at 15 k-points) to 9 s (bands at 181 k-points) on 16 vCPUs (AMD EPYC), summing to 23 s.", "r²SCAN+SOC single point with band energies (26 atoms, 40 k-points, with a search for the band edges over many further k-points): 15 s on 16 vCPUs (AMD EPYC).", "Together these used 13 vCPU-minutes."]}}